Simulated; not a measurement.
{"fragment": "NH2", "formula": "H2N", "covered_by": "F*, 16 in the cell, or 14.6 a nm²", "face": "Ir(211)", "about": "Part of a network of reactions for the thermal atomic layer deposition of Ir on itself. The slab was cut from the crystal at rev-vdW-DF2's lattice (a = 3.859 Å), and is 8.5 Å thick, with its lowest 50% of atoms held. It has (111) terraces three atoms wide, between (100) steps. In rev-vdW-DF2's tests of this slab with Cl, CO and an adatom, a finer k-mesh than the energies' moved an energy of adsorption by up to 0.008 eV (0.4%), a wider cell (where the site was the same) by 0.009 eV (0.5%), and more held layers by 0.02 eV (1.2%), where the percentages are of those energies' mean size.", "method": "Plane-wave PAW DFT in our DFT code. rev-vdW-DF2 made the structures and vibrations, from starts that learned potentials proposed, and r²SCAN+rVV10, optB88-vdW and RPBE are single points on those structures. optB88-vdW is close kin to rev-vdW-DF2, so their agreement shows little. RPBE has no dispersion, so it binds large fragments too weakly, to the slab and to each other. A star marks what is adsorbed. Energies are electronic, with no zero-point energy unless they say so. PET-MAD ran with D3 dispersion. The slab is Ir72, with its lowest 36 atoms held, in a cell of 1.09 nm² by 25 Å, with a dipole correction. Its k-mesh is 2×2 shifted for structures and 3×3 shifted for energies, which are extrapolated from a Gaussian smearing of 0.2 eV. Each energy had a search for lower electronic states. rev-vdW-DF2's also tested for a magnet, and the other methods have spin only where it found one. In a bond or a structure the slab's atoms are marked (s) and the layer's (l), and z is from the slab's highest atom under the layer alone. Atoms count as bonded within 1.22 times the sum of their covalent radii plus 0.1 Å, and hollows of different stacking aren't told apart. Wavenumbers are with the slab held still, so by the reduced mass the stretch of a bond to one of its atoms is too low, by up to about half where that atom is much the lighter. The layer is held still too, so the stretch of a heavy atom's bond to one of its light atoms can be several times too low. The layer's copies are spectators, and whatever the equation names is added to them. Every structure has that same count, which stay whole on the slab but are arranged anew, and its energy is taken against the layer alone, as its own search arranged it, which needn't be the lowest way. What is added can squeeze the spectators into the rest of a small cell, which can cost more than on a wide face at this coverage. Only a metal atom that is added, bare or in a complex, may bond to spectators, and not if one of its ligands is their like. Any other bond to one counts as another species, and so as another step. Whether such a layer would form, or last at a process's temperature, isn't tested here.", "the_layer_alone_in_rev-vdW-DF2": {"copies_by_their_bonds": {"F to 2 Ir": 10, "F to 1 Ir": 6}}, "known_errors": ["Against 9 binding energies of H, O and small molecules on Ru, Rh and Ir, derived from measurements, the mean absolute error was 0.33 eV (29% of the mean size) in rev-vdW-DF2, 0.49 (43%) in r²SCAN+rVV10, 0.33 (29%) in optB88-vdW and 0.29 (25%) in RPBE. In rev-vdW-DF2, all of them were too strong. RPBE's error is mostly that of NH₃ and two alkanes, which it binds too weakly or not at all. In rev-vdW-DF2, 7 differences between them of over 0.2 eV (0.61 on average) were 25% off, and 100% had the right sign. So rev-vdW-DF2 missed our pass mark (0.2 eV and 25%, with differences under 50% off and 85% right in sign). Trends between faces are barely tested. No measured case had a halogen, a precursor or a large ligand, or was on Mo or a compound.", "That check is of clean faces. Among spectators only two values were checked, water's binding among O on Ru and CO's barrier to burning among O on Rh (with 0.44 of a layer, against the measured 0.5), and the mean absolute error was 0.18 eV (20% of the mean size) in rev-vdW-DF2, 0.33 (37%) in r²SCAN+rVV10, 0.18 (21%) in optB88-vdW and 0.27 (30%) in RPBE. These are too few for a pass.", "A lower arrangement may exist. A fragment that is no step's reactant has seldom had such a start.", "Of 161 random states and tops on covered faces, a search twice as long from another seed found one lower by over 0.1 eV for 29 (18%), by 1.12 eV at most, and only a higher one for 25. It found one for 1 of the 2 that had none.", "In 14 random cases with no spin in the narrower cells, VASP's r²SCAN+rVV10 gave the saddles' heights over their two ends within 0.008 eV of this program's on average (1.0% of their mean size), and 0.04 eV at worst."], "search": "The learned potential PET-MAD relaxed 68 starts, and then 32 changes to the lowest. Some were set aside, as it bonded to a spectator (12 starts); a spectator rose out of contact with the slab (4 starts). Another learned potential relaxed the lowest again. DFT relaxed 5 of the proposed structures.", "reaction": "NH3(g) → NH2* + 0.5 H2(g)", "its_energy_eV": {"covered": {"rev-vdW-DF2": -0.6, "r²SCAN+rVV10": -0.87, "optB88-vdW": -0.59, "RPBE": 0.27, "range": "1.14 eV, 196% of their mean size (0.28 eV without RPBE)", "signs": "differ, but only by RPBE's"}, "clean": {"rev-vdW-DF2": -1.3, "r²SCAN+rVV10": -1.43, "optB88-vdW": -1.29, "RPBE": -0.83}}, "rise_from_the_clean_face_eV": {"rev-vdW-DF2": 0.7, "r²SCAN+rVV10": 0.56, "optB88-vdW": 0.7, "RPBE": 1.1, "range": "0.54 eV, 71% of their mean size (0.14 eV without RPBE)", "signs": "agree"}, "in_rev-vdW-DF2": {"bonded": "N to 2 Ir", "bonded_on_the_clean_face": "N to 2 Ir", "bonds_to_the_slab_Å": {"N1–Ir(s)": [2.03, 2.03]}, "own_bonds_Å": {"N1–H2": 1.03, "N1–H3": 1.03}, "bader_charge_e": -0.01, "bader_charges_e": {"N1": -0.92, "H2": 0.48, "H3": 0.44}, "work_function_eV": {"the_layer_alone": 7.88, "with_it": 7.14}, "wavenumbers_cm-1": "238 446 568 799 864 911 1438 3246 3378", "to_the_nearest_spectators_Å": ["H2–F(l) 1.92", "N1–F(l) 2.75", "N1–F(l) 2.78"], "structure_Å": "N1 0.00 0.00 1.56; H2 -0.59 -0.72 2.01; H3 0.51 0.62 2.21; Ir(s) 1.13 -0.72 0.04; Ir(s) -0.92 0.96 0.04; F(l) -1.59 -2.03 1.03; F(l) 2.20 -1.65 1.61; F(l) 0.35 2.54 0.48"}, "run_times": ["a search for a fragment's layers with the learned potential PET-MAD (98 atoms): 3,313 s on 16 vCPUs (AMD EPYC).", "anneals by molecular dynamics, and relaxations with a learned potential, and not DFT (88 atoms): 56 s on one shared H100.", "relaxations with a learned potential, and not DFT, 2 runs (88 to 91 atoms): 1 s each on one shared H100.", "rev-vdW-DF2 relaxation of a slab in our DFT code, 10 runs (88 to 91 atoms): 73 to 189 s each on 16 vCPUs (AMD EPYC, Intel Xeon).", "rev-vdW-DF2 single point on a slab in our DFT code, with a search for lower electronic states, 3 runs (88 to 91 atoms): 56 to 441 s each on 16 vCPUs (AMD EPYC).", "a search for a fragment's poses with the learned potential PET-MAD (75 atoms): 74 s on 16 vCPUs (AMD EPYC).", "a search for a fragment's poses among spectators with the learned potential PET-MAD (91 atoms): 360 s on 16 vCPUs (AMD EPYC).", "r²SCAN+rVV10 single point on a slab in our DFT code, with a search for lower electronic states, 2 runs (88 to 91 atoms): 198 to 408 s each on 16 vCPUs (AMD EPYC, Intel Xeon).", "optB88-vdW single point on a slab in our DFT code, with a search for lower electronic states, 2 runs (88 to 91 atoms): 119 to 211 s each on 16 vCPUs (Intel Xeon).", "RPBE single point on a slab in our DFT code, with a search for lower electronic states, 2 runs (88 to 91 atoms): 63 to 127 s each on 16 vCPUs (AMD EPYC, Intel Xeon).", "rev-vdW-DF2 force constants of an adsorbate by finite differences in our DFT code (91 atoms): 357 s on 16 vCPUs (AMD EPYC)."]}